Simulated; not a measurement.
{"formula": "Sc2Zr2Ir3", "space_group": "R-3m", "property": "orbital make-up of the electronic states", "method": {"name": "r²SCAN, with Löwdin's projections of the states", "program": "our DFT code", "known_error": "In our tests on 61 crystals, our DFT code and VASP agreed within 0.05 eV on a centre and 1 point on a share nine times in ten, but another choice of orbitals often changes a share by 10 to 60% of itself, and typically moves a centre by 0.1 eV, or by 0.3 for an early metal's d and 0.7 for a metal's p."}, "notes": ["Our DFT code projects the states on free atoms' orbitals, made orthogonal by Löwdin's method, and our own script averages over energy, so counts and shares are approximate.", "A shell's centre is the mean energy of the middle 80% of its filled states, over all its element's atoms, and its marks are the means around their 10% and 90% points. Its count includes its share of the bonds, so a formally empty shell has one too.", "Energies are from the Fermi level, and states are counted down to −12 eV, or −17 for Sc 3d and Zr 4d. A shell may have gaps between its marks, so its centre is a mean and needn't be a level. Weight in a distant band can pull a mark far out, and the centre too.", "Densities of states are of both spins, and are converged to about 5%, except beside narrow peaks and in dips. Those at the Fermi level are averaged over about 0.1 eV, so beside a steep edge they take in its tail.", "The rest of the states lies in shells that aren't named, such as most elements' outer s, or in no orbital, as between the atoms. Most metals' empty p shells aren't projected on, so their neighbours' counts and shares take in part of that weight.", "The d shell of Sc is wide enough to take in part of the neighbours' states, so its weight in the filled states and at the Fermi level can be too high.", "These states are calculated without spin–orbit coupling, which would split Ir 5d."], "values": {"filled_shells": {"Sc 3d": {"electrons_per_atom": 1.8, "centre_eV": -2.19, "lower_mark_eV": -4.3, "upper_mark_eV": -0.5}, "Zr 4d": {"electrons_per_atom": 3.0, "centre_eV": -3.12, "lower_mark_eV": -5.2, "upper_mark_eV": -0.6}, "Ir 5d": {"electrons_per_atom": 8.0, "centre_eV": -3.21, "lower_mark_eV": -4.6, "upper_mark_eV": -1.8}}, "states_at_the_fermi_level_per_eV_per_atom": 0.38, "mean_states_per_eV_per_atom_in_ranges_from_the_fermi_level": {"−1.5 to 0 eV": 0.46, "−0.3 to 0 eV": 0.41, "0 to 0.3 eV": 0.34, "0 to 1.5 eV": 0.88}, "shares_at_the_fermi_level_percent": {"Zr 4d": 30, "Sc 3d": 26, "Ir 5d": 13, "the rest": 30}, "states_at_the_fermi_level_per_eV_per_atom_of_its_element": {"Sc 3d": 0.35, "Zr 4d": 0.4, "Ir 5d": 0.12}}, "structure": {"cell": {"a": 4.574, "c": 22.325}, "sites": [["Sc", "6c", 0, 0, 0.1294], ["Zr", "6c", 0, 0, 0.3802], ["Ir", "3a", 0, 0, 0], ["Ir", "6c", 0, 0, 0.2536]], "relaxed_in": "r²SCAN", "starting_structure": "a calculated one from the Alexandria database"}, "ground_state": {"method": "r²SCAN", "program": "our DFT code", "energy_above_hull_meV_per_atom": 0, "magnetic_order": "none"}, "notes_on_the_results": {"notes": ["Within 1.5 eV of the Fermi level the density of states, per eV and atom and averaged over about 0.1 eV, is highest (1.75) at the upper end of that range. Within 1.5 eV of the Fermi level it is lowest (0.26) at +0.30 eV."]}, "run_times": {"this_property": ["Our DFT code, r²SCAN single point with density of states (7 atoms, 9×9×9 k-mesh, 17×17×17 k-mesh for the density of states): 19 s on 16 vCPUs (AMD EPYC)."]}}